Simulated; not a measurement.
{"step": "C2H4* → CH2CH* + H*", "face": "η₂-CuAl(001)", "about": "Part of a network of reactions for the thermal atomic layer deposition of CuAl on itself. The slab was cut from the crystal at rev-vdW-DF2's lattice (a = 12.064, b = 4.085, c = 6.914 Å), and is 11.3 Å thick, with its lowest 70% of atoms held and Al and Cu outermost. That cell is monoclinic, with β = 124.9°. In rev-vdW-DF2 it had the lowest surface energy of 43 endings of 6 low-index faces that aren't polar, each in its smallest cell, at chemical potentials midway between those of the film's equilibria with its two neighbouring solids. In rev-vdW-DF2's tests of this slab with Cl, CO and an adatom, a finer k-mesh than the energies' moved an energy of adsorption by up to 0.02 eV (1.6%), a wider cell (where the site was the same) by 0.01 eV (1.1%), and more held layers by 0.05 eV (3.6%), where the percentages are of those energies' mean size. The film is taken to be this form of the crystal, though it may grow in another, or be amorphous.", "method": "Plane-wave PAW DFT in our DFT code. rev-vdW-DF2 made the structures and vibrations, from starts that learned potentials proposed, and r²SCAN+rVV10, optB88-vdW and RPBE are single points on those structures. optB88-vdW is close kin to rev-vdW-DF2, so their agreement shows little, and RPBE has no dispersion, so it binds large fragments too weakly. A star marks what is adsorbed. Each fragment is alone in its cell on a clean face, where a film that grows is crowded and rough. Energies are electronic, with no zero-point energy unless they say so. The slab is Al60Cu55, with its lowest 80 atoms held, in a cell of 1.23 nm² by 27.5 Å, with a dipole correction. Its k-mesh is 2×2 shifted for structures and 3×3 shifted for energies, which are extrapolated from a Gaussian smearing of 0.2 eV. Each energy had a search for lower electronic states. rev-vdW-DF2's also tested for a magnet, and the other methods have spin only where it found one. Wavenumbers are with the slab held still, so by the reduced mass the stretch of a bond to one of its atoms is too low, by up to about half where that atom is much the lighter. Reactants and products are each at their lowest found, and apart, from runs that aren't among those timed here. Free molecules and solids were relaxed in rev-vdW-DF2 too, in cells and meshes of their own, and each method has one cutoff for them and the slab. Atoms count as bonded within 1.22 times the sum of their covalent radii plus 0.1 Å, and hollows of different stacking aren't told apart.", "search": "The learned potential PET-MAD began 18 scans and 40 guesses with the bonds half made, and refined the lowest, which it also tried at 24 other places. Another learned potential climbed from 32 copies of the lowest tops. DFT tried 2 of the lowest paths, and a lower one may exist. Moves between sites and conformers are taken to be faster than the step. One calculator jumped between all these structures, which is the likely cause of any warning on its trajectory's energy.", "known_errors": ["Against 15 barriers of small molecules on Ru, Rh, Ir and NiAl, derived from measurements (three are those of functionals that match molecular beams, one of them RPBE), the mean absolute error was 0.41 eV (46% of the mean size) in rev-vdW-DF2, 0.50 (55%) in r²SCAN+rVV10, 0.35 (39%) in optB88-vdW and 0.16 (18%) in RPBE. On average rev-vdW-DF2 put the 7 from the gas 0.56 eV (77%) too low, the 5 splittings on the surface 0.29 eV (31%) too low and the 3 recombinations 0.28 eV (22%) too high. In rev-vdW-DF2, 29 differences between them of over 0.2 eV (0.87 on average) were 58% off, and 86% had the right sign. So rev-vdW-DF2 missed our pass mark (0.2 eV and 25%, with differences under 50% off and 85% right in sign). RPBE met it. Trends between faces are barely tested. No measured case had a halogen, a precursor or a large ligand, or was on Mo or a silicide.", "A random 162 steps were searched again on PET-MAD alone, about three times as hard and from another seed. In rev-vdW-DF2 its top was over 0.1 eV lower (about 14% of a typical barrier) in 24, and that much higher in 11. Only 10 of the lower ones were converged saddles that lead to the products, and those were at most 0.5 eV lower.", "As a test of the program alone, VASP made r²SCAN+rVV10 single points on the same structures for 1099 steps of smaller fragments without spin. Its barriers differed from our DFT code's by a mean 0.004 eV (0.6% of their mean size), and by at most 0.03."], "outcome": "The top is a saddle that was converged on DFT's forces, with a negative curvature along its mode. DFT relaxations from its two sides gave the structures before and after it. Those could stop at 0.05 eV/Å, so either may be a shelf and no true minimum.", "top_above_the_reactants_eV": {"rev-vdW-DF2": 1.34, "r²SCAN+rVV10": 1.4, "optB88-vdW": 1.33, "RPBE": 1.41, "range": "0.08 eV, 6% of their mean size (0.07 eV without RPBE)"}, "top_above_the_free_molecule_eV": {"rev-vdW-DF2": -0.04, "r²SCAN+rVV10": 0.03, "optB88-vdW": -0.15, "RPBE": 0.6, "range": "0.75 eV, 366% of their mean size (0.18 eV without RPBE)", "signs": "differ, but only by RPBE's"}, "reaction_energy_eV": {"rev-vdW-DF2": 0.82, "r²SCAN+rVV10": 1.0, "optB88-vdW": 0.73, "RPBE": 0.92, "range": "0.27 eV, 31% of their mean size (0.27 eV without RPBE)", "signs": "agree"}, "rates": {"about": "By transition-state theory, at kT/h over the highest in free energy of the top and the two sides, with no tunnelling, diffusion or count of equivalent paths. Where two fragments meet, a constant is per site, and is to be multiplied by both coverages. The adsorbate's atoms vibrate harmonically on a rigid slab, with imaginary modes and those under 50 cm⁻¹ raised to that, which understates the entropy of what is loosely bound.", "°C": [200, 300, 400], "forward": {"rev-vdW-DF2_zero_point_change_to_the_top_eV": -0.17, "rev-vdW-DF2_prefactor_over_the_top_at_300_°C_per_s": "7.7e+12", "log10_rate_constant_per_s": {"rev-vdW-DF2": [0.4, 2.6, 4.2], "r²SCAN+rVV10": [-0.4, 2.0, 3.7], "optB88-vdW": [0.5, 2.7, 4.3], "RPBE": [-0.5, 1.9, 3.6], "range": [1.0, 0.8, 0.7], "range_without_RPBE": [0.9, 0.7, 0.6]}}, "backward": {"rev-vdW-DF2_zero_point_change_to_the_top_eV": -0.02, "rev-vdW-DF2_prefactor_over_the_top_at_300_°C_per_s": "1.2e+13", "log10_rate_constant_per_s": {"rev-vdW-DF2": [7.8, 8.8, 9.4], "r²SCAN+rVV10": [9.0, 9.8, 10.3], "optB88-vdW": [6.9, 8.0, 8.8], "RPBE": [8.0, 8.9, 9.5], "range": [2.1, 1.8, 1.5], "range_without_RPBE": [2.1, 1.8, 1.5]}}, "from_the_gas": {"about": "Of an ideal gas that is trapped at every collision, and then either leaves or takes this step, on 15 sites a nm².", "collisions_per_site_and_s_at_10_Pa": [15000.0, 14000.0, 13000.0], "log10_chance_per_collision": {"rev-vdW-DF2": [-2.2, -2.4, -2.5], "r²SCAN+rVV10": [-2.9, -3.0, -3.1], "optB88-vdW": [-1.1, -1.5, -1.7], "RPBE": [-9.1, -8.1, -7.4], "range": [8.0, 6.6, 5.7], "range_without_RPBE": [1.8, 1.5, 1.4]}}}, "in_rev-vdW-DF2": {"apart": {"C2H4*": "C to 1 Al (×2)", "CH2CH*": "C to 2 Al; C to 1 Al", "H*": "H to 1 Al"}, "along_the_path": {"before": {"eV_against_the_top_on_the_structures_mesh": -1.31, "parting_C4–H5_Å": 1.11, "bonded": "C to 1 Al (×2)"}, "top": {"eV_against_the_top_on_the_structures_mesh": 0.0, "parting_C4–H5_Å": 1.92, "bonded": "C to 1 Al (×2); H to 1 Al"}, "after": {"eV_against_the_top_on_the_structures_mesh": -0.34, "parting_C4–H5_Å": 3.01, "bonded": "C to 1 Al; C to 2 Al; H to 1 Al"}}, "at_the_top": {"bonds_to_the_slab_Å": {"C1–Al(s)": [2.21], "C4–Al(s)": [2.02], "H5–Al(s)": [1.67]}, "own_bonds_Å": {"C1–H2": 1.1, "C1–H3": 1.11, "C1–C4": 1.41, "C4–H6": 1.1}, "bader_charge_e": -1.54, "bader_charges_e": {"C1": -0.46, "H2": 0.02, "H3": 0.01, "C4": -0.59, "H5": -0.57, "H6": 0.04}, "work_function_eV": {"clean": 4.09, "with_it": 4.11}, "largest_move_of_a_slab_atom_Å": 0.48, "wavenumbers_cm-1": "581i 161 220 303 342 464 561 622 721 888 952 1164 1226 1396 1492 2851 3011 3034", "structure_Å": "C1 0.00 0.00 2.08; H2 -0.47 -0.37 3.00; H3 -0.51 0.89 1.67; C4 1.40 0.04 1.94; H5 2.11 -1.70 1.54; H6 2.00 -0.23 2.81; Al(s) -0.99 -0.73 0.24; Al(s) 2.15 0.80 0.23; Al(s) 2.33 -2.68 0.21"}}, "notes": ["No barrier was sought between the gas and its adsorbed state."], "run_times": ["a search for a fragment's poses with the learned potential PET-MAD (121 atoms): 225 s on 16 vCPUs (AMD EPYC).", "a search for a step's saddles with the learned potential PET-MAD (121 atoms): 1,046 s on 16 vCPUs (Intel Xeon).", "rev-vdW-DF2 search for a saddle and its ends in our DFT code, with the learned potential PET-MAD choosing the steps (121 atoms): 967 s on 16 vCPUs (AMD EPYC).", "rev-vdW-DF2 relaxation of a slab in our DFT code (115 atoms): 109 s on 16 vCPUs (Intel Xeon).", "rev-vdW-DF2 single point on a slab in our DFT code, with a search for lower electronic states, 3 runs (115 to 121 atoms): 61 to 696 s each on 16 vCPUs (AMD EPYC, Intel Xeon).", "r²SCAN+rVV10 single point on a slab in our DFT code, with a search for lower electronic states, 2 runs (115 to 121 atoms): 171 to 238 s each on 16 vCPUs (AMD EPYC).", "optB88-vdW single point on a slab in our DFT code, with a search for lower electronic states, 2 runs (115 to 121 atoms): 86 to 266 s each on 16 vCPUs (AMD EPYC, Intel Xeon).", "RPBE single point on a slab in our DFT code, with a search for lower electronic states, 2 runs (115 to 121 atoms): 43 s each on 16 vCPUs (AMD EPYC).", "searches for saddles and their ends with a learned potential, and not DFT (121 atoms): 32 s on one shared H100.", "rev-vdW-DF2 force constants of an adsorbate by finite differences in our DFT code (121 atoms): 766 s on 16 vCPUs (AMD EPYC)."]}